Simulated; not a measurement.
{"formula": "Zr2InBi2", "space_group": "P4/mbm", "property": "orbital make-up of the electronic states", "method": {"name": "r²SCAN+rVV10, with Löwdin's projections of the states", "program": "our DFT code", "known_error": "In our tests on 61 crystals, our DFT code and VASP agreed within 0.05 eV on a centre and 1 point on a share nine times in ten, but another choice of orbitals often changes a share by 10 to 60% of itself, and typically moves a centre by 0.1 eV, or by 0.3 for an early metal's d and 0.7 for a metal's p."}, "notes": ["Our DFT code projects the states on free atoms' orbitals, made orthogonal by Löwdin's method, and our own script averages over energy, so counts and shares are approximate.", "A shell's centre is the mean energy of the middle 80% of its filled states, over all its element's atoms, and its marks are the means around their 10% and 90% points. Its count includes its share of the bonds, so a formally empty shell has one too.", "Energies are from the Fermi level, and states are counted down to −17 eV. A shell may have gaps between its marks, so its centre is a mean and needn't be a level. Weight in a distant band can pull a mark far out, and the centre too.", "Densities of states are of both spins, and are converged to about 5%, except beside narrow peaks and in dips. Those at the Fermi level are averaged over about 0.1 eV, so beside a steep edge they take in its tail.", "The rest of the states lies in shells that aren't named, such as most elements' outer s, or in no orbital, as between the atoms. Most metals' empty p shells aren't projected on, so their neighbours' counts and shares take in part of that weight.", "These states are calculated without spin–orbit coupling, which would split Bi 6p and In 5p."], "values": {"filled_shells": {"Zr 4d": {"electrons_per_atom": 3.2, "centre_eV": -1.9, "lower_mark_eV": -6.0, "upper_mark_eV": -0.3}, "In 5s": {"electrons_per_atom": 1.4, "centre_eV": -5.36, "lower_mark_eV": -6.5, "upper_mark_eV": -2.3}, "In 5p": {"electrons_per_atom": 1.9, "centre_eV": null, "lower_mark_eV": null, "upper_mark_eV": -0.3}, "Bi 6s": {"electrons_per_atom": 1.6, "centre_eV": -11.27, "lower_mark_eV": -12.1, "upper_mark_eV": -8.4}, "Bi 6p": {"electrons_per_atom": 3.4, "centre_eV": -2.95, "lower_mark_eV": -5.3, "upper_mark_eV": -1.1}}, "states_at_the_fermi_level_per_eV_per_atom": 0.55, "mean_states_per_eV_per_atom_in_ranges_from_the_fermi_level": {"−1.5 to 0 eV": 0.69, "−0.3 to 0 eV": 0.66, "0 to 0.3 eV": 0.54, "0 to 1.5 eV": 0.58}, "shares_at_the_fermi_level_percent": {"Zr 4d": 65, "In 5p": 18, "Bi 6p": 12, "Bi 6s": 1, "In 5s": 1, "the rest": 4}, "states_at_the_fermi_level_per_eV_per_atom_of_its_element": {"Zr 4d": 0.89, "In 5s": 0.014, "In 5p": 0.48, "Bi 6s": 0.014, "Bi 6p": 0.16}}, "structure": {"cell": {"a": 7.94, "c": 3.985}, "sites": [["Zr", "4g", 0.1459, 0.6459, 0], ["In", "2a", 0, 0, 0], ["Bi", "4h", 0.3466, 0.8466, 0.5]], "relaxed_in": "r²SCAN+rVV10", "starting_structure": "a calculated one from the Alexandria database"}, "ground_state": {"method": "r²SCAN+rVV10", "program": "our DFT code", "energy_above_hull_meV_per_atom": 105, "magnetic_order": "none"}, "notes_on_the_results": {"notes": ["Part of In 5p lies far down, among the s bands, which pull its lower mark down to −8.6 eV, and can pull its centre too, which comes out at −2.54 eV, so neither is given as a value.", "Within 1.5 eV of the Fermi level the density of states, per eV and atom and averaged over about 0.1 eV, is highest (1.13) at −1.45 eV. It stays above half of that from −2.03 to −1.12 eV, which reaches beyond those 1.5 eV. Within 1.5 eV of the Fermi level it is lowest (0.31) at −0.90 eV."]}, "run_times": {"this_property": ["Our DFT code, r²SCAN+rVV10 single point with density of states (10 atoms, 225 k-points, 1,377-point k-mesh for the density of states): 33 s on 16 vCPUs (Intel Xeon)."]}}